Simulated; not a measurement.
{"formula": "Sr2Mg5Ga3", "space_group": "Cmc2_1", "property": "Bader charges", "method": {"name": "r²SCAN, with Bader's analysis of the density", "program": "our DFT code", "known_error": "In our tests on over 100 crystals, our DFT code's and VASP's mean charges of an element differed by 0.01 e in the median, and by about 0.3 e at most, in perchlorates, where our DFT code's match a calculation with all the electrons."}, "notes": ["Sites are numbered by element in the order of the structure's list, and are given only where an element's atoms differ by 0.05 e or more.", "A Bader charge is not an oxidation state: in a salt it's usually smaller, and in an alloy it also counts how the atoms share the space.", "Our own script averages the atoms' charges, and gives any maximum of the density on a bond between two like atoms of a non-metal or metalloid to those atoms.", "Electrons between the atoms, as in an electride, count as an atom's unless the density has a maximum there."], "structure": {"cell": {"a": 4.666, "b": 27.864, "c": 7.552}, "sites": [["Sr", "4a", 0, 0.0201, 0], ["Sr", "4a", 0, 0.3235, 0.0414], ["Mg", "4a", 0, 0.0973, 0.3585], ["Mg", "4a", 0, 0.2072, 0.846], ["Mg", "4a", 0, 0.2095, 0.2331], ["Mg", "4a", 0, 0.3714, 0.5228], ["Mg", "4a", 0, 0.4424, 0.1694], ["Ga", "4a", 0, 0.1111, 0.7361], ["Ga", "4a", 0, 0.2683, 0.5413], ["Ga", "4a", 0, 0.4526, 0.7866]], "relaxed_in": "r²SCAN", "starting_structure": "a calculated one from the Alexandria database"}, "values": {"mean_charges_e": {"Sr": 1.25, "Mg": 1.17, "Ga": -2.78}, "charges_of_unlike_sites_e": {"Mg1": 0.98, "Mg2": 1.37, "Mg3": 0.98, "Mg4": 1.27, "Mg5": 1.24, "Ga1": -2.6, "Ga2": -3.09, "Ga3": -2.66}, "mean_basin_volumes_Å3": {"Sr": 20.9, "Mg": 11.8, "Ga": 48.1}}, "ground_state": {"method": "r²SCAN", "program": "our DFT code", "energy_above_hull_meV_per_atom": 42, "magnetic_order": "none"}, "run_times": {"this_property": ["Our DFT code, r²SCAN single point with Bader charges (20 atoms, 288 k-points): 61 s on 16 vCPUs (Intel Xeon)."]}}